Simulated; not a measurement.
{"formula": "C8H5BrO4", "space_group": "P-1", "property": "refractive index and optical absorption", "method": {"name": "r²SCAN+rVV10 by independent particles, moved to HSE06's gap, without excitons, local fields, phonons or spin–orbit coupling", "program": "dft", "known_error": "In our tests on three crystals of molecules or rare-gas atoms the refractive index was 6 to 9% too high, partly because their relaxed cells are denser than the measured ones."}, "notes": ["Local fields, which are strong in a molecule or a molecular ion, would lower the index most along its bonds, and can halve the birefringence, though they hardly changed a carbonate's.", "The onsets rest on HSE06's gap, which is too narrow in such crystals, and leave out excitons, which lower a real edge and so take back much of that error, or reverse it. In our two tests, that gap lay 0.3 and 0.4 eV above the measured edge of absorption.", "Coordinates of k are in the reciprocal axes of the conventional cell.", "The remaining notes are on the crystal's structure and ground state.", "In a crystal of molecules, the gap in r²SCAN+rVV10 was typically 35 to 45% narrower than by G₀W₀ in our tests."], "values": {"refractive_index_at_long_wavelengths": 1.83, "electronic_permittivity": 3.34, "refractive_index_at_589_nm": 1.89, "refractive_index_at_589_nm_by_polarisation": {"at 46° from a": 1.55, "at 36° from c": 2.0, "at 46° from b": 2.07}, "birefringence_at_long_wavelengths": 0.461, "birefringence_at_589_nm": 0.516, "abbe_number": 19, "onset_of_direct_absorption_at_1_per_μm_eV": 4.13, "onset_above_band_gap_eV": 0.07, "onset_of_direct_absorption_at_10_per_μm_eV": 4.17, "direct_absorption_at_589_nm_per_μm": 0, "efficiency_of_an_ideal_solar_cell_0.5_μm_thick_by_direct_absorption_percent": 0.0}, "structure": {"cell": {"a": 4.721, "b": 7.284, "c": 11.918, "alpha": 79.39, "beta": 77.13, "gamma": 73.68}, "sites": [["C", "2i", 0.0394, 0.3138, 0.4], ["C", "2i", 0.0587, 0.154, 0.3348], ["C", "2i", 0.0763, 0.8282, 0.2397], ["C", "2i", 0.0975, 0.9922, 0.801], ["C", "2i", 0.0985, 0.8273, 0.7555], ["C", "2i", 0.2332, 0.9724, 0.3718], ["C", "2i", 0.2456, 0.8104, 0.3239], ["C", "2i", 0.2759, 0.9898, 0.8898], ["H", "2i", 0.0757, 0.7024, 0.2036], ["H", "2i", 0.2345, 0.3919, 0.5], ["H", "2i", 0.3226, 0.1421, 0.9967], ["H", "2i", 0.358, 0.9599, 0.4399], ["H", "2i", 0.3853, 0.6714, 0.3522], ["O", "2i", 0.1882, 0.1484, 0.9395], ["O", "2i", 0.1805, 0.5481, 0.5872], ["O", "2i", 0.2737, 0.2879, 0.4491], ["O", "2i", 0.4888, 0.856, 0.9126], ["Br", "2i", 0.2632, 0.5787, 0.8278]], "relaxed_in": "r²SCAN+rVV10", "starting_structure": "a measured one from the Crystallography Open Database"}, "ground_state": {"method": "r²SCAN+rVV10", "program": "dft", "energy_above_hull_meV_per_atom": 200, "magnetic_order": "none"}, "notes_on_the_results": {"notes": ["Every transition is moved up by 0.80 eV, which makes the least direct gap 4.13 eV, as in HSE06. The band gap in HSE06 is 4.06 eV, and without phonons nothing is absorbed between the two.", "The transition across r²SCAN+rVV10's least direct gap, at a point near k = (0.04, 0.02, 0.28), is weak: its Kane energy 2|p|²/m is 0.63 eV, as a mean over polarisations. That is summed over the 2 transitions within about 0.03 eV of the lowest. The first transition at that point whose mean Kane energy is 1 eV or more lies 1.22 eV higher. But absorption is strong just above that gap, so the transition across the least direct gap doesn't describe the edge.", "The polarisations' onsets lie close together: their spread, from where one reaches 1 per μm to where all do, is 0.05 eV.", "Up to 11 eV, the mean ε₂, smoothed by 0.1 eV, has peaks of 3.5 at 4.9 eV, 4.0 at 5.4 eV, 2.7 at 6.8 eV and 2.4 at 9.6 eV.", "The remaining notes are on the crystal's structure and ground state.", "Its volume ends 5% smaller than in the measured structure from which it began. The calculation leaves out thermal and zero-point expansion."]}, "run_times": {"this_property": ["HSE06 single point with band energies (36 atoms, 16 k-points, bands at 8 k-points): 24 s on 16 vCPUs (AMD EPYC).", "r²SCAN+rVV10 single point with independent-particle optics (36 atoms, 48 k-points, 12-point k-mesh for the optics, 159 bands, k·p interpolation between the k-points): 29 s on 16 vCPUs (AMD EPYC).", "r²SCAN+rVV10 single point with independent-particle optics (36 atoms, 48 k-points, 1 k-point for the optics, 52 empty bands): 20 s on 16 vCPUs (AMD EPYC).", "Together these used 19 vCPU-minutes."]}}